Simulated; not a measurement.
{"formula": "HfRu2Al10", "space_group": "Cmcm", "property": "electric field gradients and quadrupole couplings", "method": {"name": "r²SCAN", "program": "dft", "known_error": "In our tests on 74 crystals, 83 quadrupole couplings of various elements lay typically 10% from the measured ones, and within 25% four times in five, though small ones can be far off."}, "notes": ["The gradients are for atoms at rest. Vzz is the tensor's principal value of largest size. A coupling is the size of eQVzz/h, for the isotope's tabulated quadrupole moment Q (Stone, IAEA, INDC(NDS)-0833, 2021). A site's number counts its element's sites in the structure's order.", "Spin–orbit coupling is left out, which can move the gradients at and beside Hf. In our tests it moved some heavy elements' by next to nothing, and Bi's in Bi₂Se₃ by over half."], "caution": "Some of these results are doubtful; see the notes after them.", "values": {"sites": {"Hf": {"Vzz_1e21_V_per_m2": 11.9, "asymmetry": 0.35, "isotope": "177Hf", "quadrupole_coupling_size_MHz": 969, "highest_NQR_line_MHz": 205}, "Ru": {"Vzz_1e21_V_per_m2": 2.14, "asymmetry": 0.49, "isotope": "101Ru", "quadrupole_coupling_size_MHz": 23.8, "highest_NQR_line_MHz": 6.84}, "Al1": {"Vzz_1e21_V_per_m2": -3.96, "asymmetry": 0.04, "Vzz_axis": "along b (towards a neighbouring Ru)", "isotope": "27Al", "quadrupole_coupling_size_MHz": 14.0, "highest_NQR_line_MHz": 4.21}, "Al2": {"Vzz_1e21_V_per_m2": 2.4, "asymmetry": 0.11, "Vzz_axis": "at 87° to its shortest bond (to Ru)", "isotope": "27Al", "quadrupole_coupling_size_MHz": 8.51, "highest_NQR_line_MHz": 2.55}, "Al3": {"Vzz_1e21_V_per_m2": 3.17, "asymmetry": 0.27, "Vzz_axis": "at 74° to its shortest bond (to Ru)", "isotope": "27Al", "quadrupole_coupling_size_MHz": 11.2, "highest_NQR_line_MHz": 3.32}, "Al4": {"Vzz_1e21_V_per_m2": 0.56, "asymmetry": 0.28, "Vzz_axis": "towards a neighbouring Al", "isotope": "27Al", "quadrupole_coupling_size_MHz": 2.0, "highest_NQR_line_MHz": 0.591}, "Al5": {"Vzz_1e21_V_per_m2": 2.97, "asymmetry": 0.68, "Vzz_axis": "along a", "isotope": "27Al", "quadrupole_coupling_size_MHz": 10.5, "highest_NQR_line_MHz": 2.93}}}, "structure": {"cell": {"a": 8.918, "b": 10.069, "c": 8.99}, "sites": [["Hf", "4c", 0, 0.1325, 0.25], ["Ru", "8d", 0.25, 0.25, 0], ["Al", "8e", 0.2246, 0, 0], ["Al", "8f", 0, 0.1459, 0.5984], ["Al", "8f", 0, 0.3736, 0.0461], ["Al", "8g", 0.1514, 0.6313, 0.25], ["Al", "8g", 0.2198, 0.3651, 0.25]], "relaxed_in": "r²SCAN", "starting_structure": "a calculated one from the Alexandria database"}, "ground_state": {"method": "r²SCAN", "program": "dft", "energy_above_hull_meV_per_atom": 30, "magnetic_order": "none"}, "notes_on_the_results": {"notes": ["By Löwdin's projections, Al1's p orbital along the axis of Vzz holds 0.81 electrons, and the two across it 0.67 each on average; Al3's p orbital along the axis of Vzz holds 0.61 electrons, and the two across it 0.77 each on average; Al5's p orbital along the axis of Vzz holds 0.66 electrons, and the two across it 0.78 each on average. These counts move charge from anions to cations, so they compare only between sites with like neighbours, and to about 0.03 electron. In our tests an imbalance of under 0.2 electron followed the gradient poorly.", "At Hf and Ru, a coarser mesh of k-points may change the gradient by up to a quarter, or by 0.04 × 10²¹ V/m² where it is small."]}, "run_times": {"this_property": ["r²SCAN single point with electric field gradients, 2 runs (26 atoms): 9 s (128 k-points) and 19 s (256 k-points) on 16 vCPUs (AMD EPYC).", "r²SCAN single point (26 atoms, 240 k-points): 20 s on 16 vCPUs (AMD EPYC).", "Together these used 13 vCPU-minutes."]}}